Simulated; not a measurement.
{"formula": "Y8NSe4S3", "space_group": "R-3m", "property": "optical response and colour of a metal", "method": {"name": "r²SCAN", "program": "dft", "known_error": "In our tests on 21 metals, its reflectance near 633 nm missed the measured one by 4 percentage points in the median, but by 19 to 28 in copper, TiN and AuAl₂, and in an earlier test by 38 in VN."}, "notes": ["The spectrum is that of independent particles, without local fields or spin–orbit coupling. The free electrons' damping isn't calculated, but taken as 0.1 eV. The transitions between bands are smeared by 0.1 eV, and their lifetimes, which would smooth peaks and dips, are left out.", "A reflectance is a flat surface's at normal incidence, and the colour is that of its mirror reflection in daylight. They and ε are means over polarisations. The film is free-standing and has that mean ε, and the sunlight is AM1.5G. The sphere is far smaller than the wavelength, and a value for a range is a mean over photon energy.", "The lowest plasmon is taken as the first energy at which ε₁ rises through zero with an ε₂ under 2, or under 5 if that zero is sharp. The strongest peak of energy loss can lie far higher. Over 8 eV ε₁ often grazes zero, so the plasmon can be many eV wide, and another zero could have counted. Its energy hasn't been tested against measurement."], "values": {"unscreened_plasma_energy_of_free_electrons_eV": 2.85, "least_unscreened_plasma_energy_over_polarisations_eV": 2.27, "polarisation_of_plasmon_and_onset": "across c", "lowest_plasmon_eV": 17.19, "interband_onset_eV": null, "reflectance_percent": {"450 nm": 19, "550 nm": 51, "633 nm": 61, "650 nm": 62}, "permittivity_at_633_nm": {"ε1": -4.9, "ε2": 7.4}, "interband_ε2": {"0.5 eV": 62, "0.75 eV": 32, "1 eV": 22, "1.25 eV": 21, "1.5 eV": 15, "2 eV": 6.9, "3 eV": 2.8, "5 eV": 6.1}, "plasmonic_quality_−ε1/ε2_at_633_nm": 0.66, "colour_CIELAB": {"L*": 76, "a*": -1, "b*": 39, "C*": 39}, "sunlight_absorbed_by_an_opaque_piece_percent": 46, "daylight_through_a_10_nm_film_percent": 58, "width_of_hyperbolic_range_eV": 0.0, "absorption_of_a_small_sphere_in_water_um2_per_um3": {"400 to 700 nm": 37, "700 to 1350 nm": 6.6}, "mean_interband_ε2_from_800_to_2500_nm": 28}, "structure": {"cell": {"a": 7.829, "c": 19.667}, "sites": [["Y", "6c", 0, 0, 0.2581], ["Y", "18h", 0.1534, 0.8466, 0.0705], ["N", "3a", 0, 0, 0], ["Se", "3b", 0, 0, 0.5], ["Se", "9d", 0.5, 0, 0.5], ["S", "9e", 0.5, 0, 0]], "relaxed_in": "r²SCAN", "starting_structure": "a calculated one from the Alexandria database"}, "ground_state": {"method": "r²SCAN", "program": "dft", "energy_above_hull_meV_per_atom": 28, "magnetic_order": "none"}, "notes_on_the_results": {"notes": ["The free electrons' plasma energy is 2.85 eV (3.1 across c and 2.3 along c). The plasmon is given for light polarised across c, where the crystal conducts best. That polarisation's ε₁ first rises through zero at 2.66 eV, but with an ε₂ of 2.1 that is too damped to count as a plasmon. With such a loss a zero counts only if its width is under a fifth of its energy, and this one's width is 0.61 eV. The lowest zero that is sharp, or has little loss, is the plasmon at 17.19 eV.", "Up to 8 eV, the mean ε₂ of the transitions between bands has a local peak of 7.9 at 7.2 eV. For light polarised across c, the ε₂ of the transitions between bands is already over 1 at 0.3 eV, the lowest energy that is looked at, so no onset is given. A clear window, in which it stays under 1 just above the plasmon, is looked for only where the plasmon lies under 5 eV.", "At 633 nm, by axis, ε is −6.2 + 4.7i across c and −2.3 + 13i along c. Depending on the polarisation, it reflects 66% across c and 50% along c, a contrast of 16 points.", "Between 0.5 and 5 eV, a small sphere of it in water absorbs with its most prominent peak at 2.27 eV, where its cross-section for each volume is 62 μm² per μm³ and ε is −2.8 + 2.9i for the polarisation that absorbs most. The sphere's plasmon needs ε₁ near −3.5 and a small ε₂.", "From 0.43 eV to 1.72 eV, ε₁ is negative for one polarisation and positive for another, and that is the widest of several such stretches. But to count as hyperbolic it has to be larger in size than ε₂ in both, and no such range is 0.05 eV wide. Within that stretch it comes nearest at 1.18 eV, where ε is −17 + 23i across c and 16 + 22i along c."]}, "run_times": {"this_property": ["r²SCAN single point with independent-particle optics (16 atoms, 6×6×6 k-mesh, 227 bands, k·p interpolation between the k-points): 3.2 min on 4 vCPUs (AMD EPYC)."]}}